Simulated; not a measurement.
{"formula": "CuPdCl4", "space_group": "C2/m", "property": "Bader charges", "method": {"name": "r²SCAN+U+rVV10 (U = 3 eV on Cu), with Bader's analysis of the density", "program": "our DFT code", "known_error": "In our tests on over 100 crystals, our DFT code's and VASP's mean charges of an element differed by 0.01 e in the median, and by about 0.3 e at most, in perchlorates, where our DFT code's match a calculation with all the electrons."}, "notes": ["A Bader charge is not an oxidation state: in a salt it's usually smaller, and in an alloy it also counts how the atoms share the space.", "Our own script averages the atoms' charges, and gives any maximum of the density on a bond between two like atoms of a non-metal or metalloid to those atoms.", "The remaining notes are on the crystal's structure and ground state.", "In our tests on five chlorides and bromides, the gap in r²SCAN with a U was up to 1.5 eV too narrow.", "r²SCAN+U+rVV10 can choose the wrong magnetic order, or give one to a crystal that really has none.", "Where Cu is beyond divalent, the gap and the moments can be false: r²SCAN with a U gave both to LaCuO₃, whose films are paramagnetic metals (Wang et al., arXiv:2504.07369, 2025)."], "structure": {"cell": {"a": 7.356, "b": 6.588, "c": 6.658, "beta": 116.74}, "sites": [["Cu", "2a", 0, 0, 0], ["Pd", "2c", 0, 0, 0.5], ["Cl", "4i", 0.2372, 0, 0.3635], ["Cl", "4i", 0.239, 0, 0.8725]], "relaxed_in": "r²SCAN+U+rVV10 (U = 3 eV on Cu)", "starting_structure": "a calculated one from the Alexandria database"}, "values": {"mean_charges_e": {"Cu": 0.99, "Pd": 0.71, "Cl": -0.43}, "mean_basin_volumes_Å3": {"Cu": 13.6, "Pd": 19.3, "Cl": 27.6}}, "ground_state": {"method": "r²SCAN+U+rVV10", "program": "our DFT code", "energy_above_hull_meV_per_atom": 54, "magnetic_order": "antiferromagnetic"}, "run_times": {"this_property": ["Our DFT code, r²SCAN+U+rVV10 single point with Bader charges (12 atoms, 150 k-points, spin-polarised): 40 s on 16 vCPUs (Intel Xeon)."]}}